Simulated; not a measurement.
{"formula": "TiMn2", "space_group": "P6_3/mmc", "property": "a structure, formation energy and energy above competing phases from up to four learned potentials", "method": {"name": "a look by learned potentials, starting from the crystal as relaxed in r²SCAN", "program": "UPET 0.3.1; MACE 0.3.16; ASE 3.30", "run_in": "the learned potential PET-OMATPES", "as_run": ["Learned potentials relaxed the crystal again, with its symmetry kept, so the structure and all values here come from their relaxations and not from DFT's. They give no moments and no gap. This is PET-OMATPES's structure."], "in_general": "Up to four learned potentials, and not DFT, relax the crystal, its elements and its likeliest competing phases: PET-MAD 1.6 and PET-OMATPES, which learned r²SCAN, and PET-OMat and MACE-MPA-0, which learned PBE. The first that suits it gives the values. None has dispersion or tells magnetic orders apart. For nine in ten dense, nonmagnetic crystals, volume was within 1% of r²SCAN's, and energy above competing phases within 25 meV per atom. ASE relaxes each structure, and our own scripts compare their energies. A gas is taken as a solid, with a fixed correction to r²SCAN's gas in the potentials that learned that functional.", "caveats": ["In our tests against r²SCAN, PET-OMATPES's formation energies were typically 0.05 eV too low for each Mn (with a scatter of 0.07)."]}, "notes": ["potential | learned from | space group | volume (Å³ per atom) | formation energy (eV per atom) | height above the lowest mixture (meV per atom) | height above the formula's lowest other listed structure (meV per atom)", "In our tests against r²SCAN, PET-OMATPES's formation energies were typically 0.05 eV too low for each Mn (with a scatter of 0.07).", "Fixed settings of the potentials' relaxations of a crystal and its competing phases, unless a run says otherwise: BFGS moves the atoms and the cell together, in steps of up to 0.15 Å, until the forces are under 0.003 eV/Å or ten energies in a row lie within 0.04 meV per atom. It stops after 300 steps, or fewer in a cell of over 20 atoms, and has then settled only if its energy moved by under 2 meV per atom in the last fifth of those steps."], "values": {"volume_in_a_learned_potential_at_its_own_relaxed_structure_in_Å³_per_atom": 14.4, "formation_energy_in_a_learned_potential_at_its_own_relaxed_structures_in_eV_per_atom": -0.207, "energy_above_competing_phases_in_a_learned_potential_at_its_own_relaxed_structures_in_meV_per_atom": -36}, "structure": {"cell": {"a": 4.985, "c": 7.91}, "sites": [["Ti", "4f", "1/3", "2/3", 0.0695], ["Mn", "2a", 0, 0, 0], ["Mn", "6h", 0.8277, 0.6554, 0.25]], "relaxed_in": "r²SCAN", "starting_structure": "a measured one from the Crystallography Open Database"}, "notes_on_the_results": {"notes": ["Learned potentials relaxed the crystal again, with its symmetry kept, so the structure and all values here come from their relaxations and not from DFT's. They give no moments and no gap. This is PET-OMATPES's structure.", "Relaxed TiMn₂: space group P6_3/mmc, 12 atoms in the primitive cell, 14.40 Å³ per atom, 6.06 g/cm³", "{\"group\": \"P6_3/mmc\", \"cell\": {\"a\": 5.078, \"c\": 7.737}, \"sites\": [[\"Ti\", \"4f\", \"1/3\", \"2/3\", 0.0608], [\"Mn\", \"2a\", 0, 0, 0], [\"Mn\", \"6h\", 0.8293, 0.6586, 0.25]]}", "Neighbours: Ti has 12 Mn (3 at 2.80, 6 at 2.93 and 3 at 2.97 Å) and 4 Ti (1 at 2.93 and 3 at 3.08 Å). Mn1 has 6 Mn at 2.45 Å and 6 Ti at 2.97 Å [icosahedron]. Mn2 has 6 Mn (2 at 2.45, 2 at 2.48 and 2 at 2.60 Å) and 6 Ti (2 at 2.80 and 4 at 2.93 Å) [icosahedron].", "PET-OMATPES | r²SCAN | P6_3/mmc | 14.40 | −0.207 | −36 | −6", "PET-OMat | PBE | P6_3/mmc | 12.59 | −0.272 | −58 | −7", "MACE-MPA-0 | PBE | P6_3/mmc | 12.68 | −0.286 | −82 | −8", "Each potential's energies are on its own scale. It relaxed the elements too, and the listed phases that were likeliest to compete: 10 compounds of other formulas and 2 other structures of this formula. In PET-OMATPES the energy above these competing phases is −36 meV per atom, which is the height above the mixture.", "PET-MAD is left out, since it learned from calculations without spin. Given the above, the following numbers count as no result, and can be far off. PET-MAD gave a volume of 12.43 Å³ per atom, a formation energy of −0.318 eV per atom, a height of −67 meV per atom above the lowest mixture and a height of −3 meV per atom above the formula's lowest other listed structure.", "In PET-OMATPES, the lowest mixture is 67% TiMn₃ (structure by analogy, space group P6_3/mmc) and 33% TiMn (structure by analogy, space group Pm-3m), by atoms. In PET-OMat, it is 66% Ti₅Mn₇ (from the Materials Project, space group P-3m1) and 34% Ti₅Mn₂₄ (structure by analogy, space group I-43m), by atoms. In MACE-MPA-0, it is 51% Ti₅Mn₂₄ (structure by analogy, space group I-43m) and 49% TiMn (structure by analogy, space group Pm-3m), by atoms. In PET-MAD, it is 63% Ti₃Mn₄ (structure by analogy, space group R-3) and 37% Ti₅Mn₂₄ (structure by analogy, space group I-43m), by atoms. In each potential, the formula's lowest other listed structure is TiMn₂ (space group P6_3/mmc).", "Relaxing the crystal took 16 steps in PET-OMATPES (from PET-OMat's result), 12 steps in PET-OMat and 13 steps in MACE-MPA-0."]}, "run_times": {"this_calculation": ["The learned potentials MACE-MPA-0, PET-MAD, PET-OMat and PET-OMATPES, relaxation in each, 17 runs: from 22 s (9 atoms) to 41 s (2 atoms) on 4 vCPUs, summing to 8.0 min."]}}